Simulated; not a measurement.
{"formula": "Ag2Sb2S5", "space_group": "P-1", "property": "band gap under pressure", "method": {"name": "r²SCAN, from cells of slightly less and more volume with the shape and atoms relaxed, at 0 K", "program": "dft", "known_error": "In our tests of r²SCAN on nine mostly stiff crystals without moments, the gap's dE/d ln V was on average 1.0 eV from the measured one and its dE/dP 7 meV per GPa, though a soft crystal's error per GPa can be many times that."}, "notes": ["The slopes leave out spin–orbit coupling, which can change them.", "The remaining notes are on the crystal's structure and ground state.", "r²SCAN puts Cu's and Ag's filled d levels too high, so such a compound's gap is typically 0.6 to 1.1 eV too narrow, and can close."], "caution": "Some of these results are doubtful; see the notes after them.", "structure": {"cell": {"a": 4.343, "b": 7.182, "c": 8.009, "alpha": 107.71, "beta": 100.53, "gamma": 104.02}, "sites": [["Ag", "2i", 0.48, 0.062, 0.8281], ["Sb", "2i", 0.167, 0.3876, 0.2743], ["S", "1a", 0, 0, 0], ["S", "2i", 0.4615, 0.7437, 0.5547], ["S", "2i", 0.4261, 0.4119, 0.8597]], "relaxed_in": "r²SCAN", "starting_structure": "a calculated one from the Alexandria database"}, "values": {"gap_slope_with_pressure_meV_per_GPa": -22.6, "gap_slope_with_log_volume_eV": 0.47, "least_direct_gap_slope_with_log_volume_eV": -0.03, "hydrostatic_bulk_modulus_GPa": 20.7}, "ground_state": {"method": "r²SCAN", "program": "dft", "energy_above_hull_meV_per_atom": 100, "band_gap_eV": 0.72, "band_gap_with_spin_orbit_eV": 0.67, "magnetic_order": "none"}, "notes_on_the_results": {"notes": ["With 2% less and more volume (steps of 0.02 in ln V), and the shape and atoms relaxed, the pressure changes by +0.40 and −0.43 GPa, which is a bulk modulus of 20.7 GPa. Each 1% of volume changes a by 0.83%, b by −0.03% and c by 0.14%, and the angles too.", "The r²SCAN gap changes by −9 meV when squeezed and by +10 meV when stretched, so dE/d ln V is 0.47 eV and dE/dP is −22.6 meV per GPa.", "The least direct gap changes by +4 meV when squeezed and by +3 meV when stretched, so its dE/d ln V is −0.03 eV and its dE/dP is 1.3 meV per GPa. The two sides differ, so that slope is rough.", "A slope of under 1 eV in the volume is within the method's error, so even its sign is unsure."]}, "run_times": {"this_property": ["r²SCAN relaxation in a fixed cell, 11 runs (9 atoms, 200 k-points): from 20 s (5 steps) to 34 s (7 steps) on 16 vCPUs (AMD EPYC), summing to 4.9 min.", "r²SCAN single point with band energies, 3 runs (9 atoms, bands at 80 k-points): from 7 s (112 k-points) to 9 s (128 k-points) on 16 vCPUs (AMD EPYC), summing to 24 s.", "Together these used 85 vCPU-minutes."]}}